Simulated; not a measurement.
{"formula": "Yb3Rh3Ga8", "space_group": "Immm", "property": "optical response and colour of a metal", "method": {"name": "r²SCAN", "program": "dft", "known_error": "In our tests on 21 metals, its reflectance near 633 nm missed the measured one by 4 percentage points in the median, but by 19 to 28 in copper, TiN and AuAl₂, and in an earlier test by 38 in VN."}, "notes": ["The spectrum is that of independent particles, without local fields or spin–orbit coupling. The free electrons' damping isn't calculated, but taken as 0.1 eV. The transitions between bands are smeared by 0.1 eV, and their lifetimes, which would smooth peaks and dips, are left out.", "A reflectance is a flat surface's at normal incidence, and the colour is that of its mirror reflection in daylight. They and ε are means over polarisations. The film is free-standing and has that mean ε, and the sunlight is AM1.5G. The sphere is far smaller than the wavelength, and a value for a range is a mean over photon energy.", "Correlation, which makes the electrons of a narrow f band heavier, is left out, so the real plasma energies are probably lower. r²SCAN misplaces the f levels of Yb, so the transitions from or to them are unreliable.", "The lowest plasmon is taken as the first energy at which ε₁ rises through zero with an ε₂ under 2, or under 5 if that zero is sharp. The strongest peak of energy loss can lie far higher. Over 8 eV ε₁ often grazes zero, so the plasmon can be many eV wide, and another zero could have counted. Its energy hasn't been tested against measurement.", "The remaining notes are on the crystal's structure and ground state.", "r²SCAN binds trivalent Yb too weakly, by about 0.6 eV for each Yb atom beyond its usual error, and divalent YbCl₂ by 0.4, in our tests against measurement. It also puts Yb's filled 4f levels too high, which narrows the gap of a compound of divalent Yb or closes it."], "caution": "The crystal's structure or ground state is in some doubt; see the notes after the results.", "structure": {"cell": {"a": 4.157, "b": 9.621, "c": 12.444}, "sites": [["Yb", "2a", 0, 0, 0], ["Yb", "4i", 0, 0, 0.3263], ["Rh", "2d", 0.5, 0, 0.5], ["Rh", "4h", 0, 0.2254, 0.5], ["Ga", "8l", 0, 0.2851, 0.1208], ["Ga", "8l", 0, 0.3656, 0.3289]], "relaxed_in": "r²SCAN", "starting_structure": "a calculated one from the Materials Project"}, "values": {"unscreened_plasma_energy_of_free_electrons_eV": 2.99, "least_unscreened_plasma_energy_over_polarisations_eV": 2.37, "polarisation_of_plasmon_and_onset": "along a", "lowest_plasmon_eV": 14.49, "interband_onset_eV": null, "reflectance_percent": {"450 nm": 48, "550 nm": 50, "633 nm": 55, "650 nm": 55}, "permittivity_at_633_nm": {"ε1": -1.9, "ε2": 18}, "interband_ε2": {"0.5 eV": 102, "0.75 eV": 55, "1 eV": 35, "1.25 eV": 33, "1.5 eV": 22, "2 eV": 17, "3 eV": 14, "5 eV": 7.9}, "plasmonic_quality_−ε1/ε2_at_633_nm": 0.1, "colour_CIELAB": {"L*": 77, "a*": 2, "b*": 3, "C*": 3}, "sunlight_absorbed_by_an_opaque_piece_percent": 40, "daylight_through_a_10_nm_film_percent": 28, "width_of_hyperbolic_range_eV": 0.0, "absorption_of_a_small_sphere_in_water_um2_per_um3": {"400 to 700 nm": 17, "700 to 1350 nm": 5.5}, "mean_interband_ε2_from_800_to_2500_nm": 44}, "ground_state": {"method": "r²SCAN", "program": "dft", "energy_above_hull_meV_per_atom": 42, "magnetic_order": "none", "kind_of_order_is_decided_in_this_method": false}, "notes_on_the_results": {"notes": ["The free electrons' plasma energy is 2.99 eV (3.5 along a, 2.9 along b and 2.4 along c). The plasmon is given for light polarised along a, where the crystal conducts best. That polarisation's ε₁ first rises through zero at 5.03 eV, but with an ε₂ of 7.3 that is too damped to count as a plasmon. The lowest zero that is sharp, or has little loss, is the plasmon at 14.49 eV.", "For light polarised along a, the ε₂ of the transitions between bands is already over 1 at 0.3 eV, the lowest energy that is looked at, so no onset is given. A clear window, in which it stays under 1 just above the plasmon, is looked for only where the plasmon lies under 5 eV.", "At 633 nm, by axis, ε is −0.29 + 18i along a, −6.1 + 15i along b and 0.83 + 20i along c. Depending on the polarisation, it reflects 53% along a, 58% along b and 53% along c, a contrast of 6 points by the unrounded values.", "The absorption of a small sphere of it in water has no strong, clear peak between 0.5 and 5 eV, but rises to 61 μm² per μm³ by 5 eV. The sphere's plasmon needs ε₁ near −3.5 and a small ε₂.", "From 1.74 eV to 2.96 eV, ε₁ is negative for one polarisation and positive for another, and that is the widest of several such stretches. But to count as hyperbolic it has to be larger in size than ε₂ in both, and no such range is 0.05 eV wide. Within that stretch it comes nearest at 2.40 eV, where ε is −3.5 + 16i along a, 0.41 + 13i along b and 2.2 + 17i along c.", "The remaining notes are on the crystal's structure and ground state.", "The magnetic order is undecided, since the lowest states are too close to rank with confidence.", "Spin–orbit coupling takes the ground state's density of states at the Fermi level from 0.71 to 1.43 per eV per atom. So large a change may come from a sharp peak, and is then unreliable."]}, "run_times": {"this_property": ["r²SCAN single point with independent-particle optics (14 atoms, 288 k-points, 144-point k-mesh for the optics, 220 bands, k·p interpolation between the k-points): 3.8 min on 4 vCPUs (AMD EPYC)."]}}